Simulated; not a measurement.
{"formula": "Ba2CaSb2", "space_group": "P2_1/c", "property": "relaxed structure and formation energy", "method": {"name": "r²SCAN+rVV10", "program": "dft", "known_error": "On compounds with a large volume per atom in our tests, it missed measured formation enthalpies by 0.06 eV per atom and volumes by 1.7% on average. Its competing phases and elements may have used one too. Put on one zero, their energies agreed within 0.13 meV per atom in nine of ten, but about one magnetic run in fifty ended in another state."}, "notes": ["A learned potential took the relaxation's first steps, and DFT finished it. No distortion of lower symmetry was looked for, except any that an order of spins or orbitals brings, so the crystal may be unstable against one.", "The values with spin–orbit coupling rest on a further run, with no atom moved. All the others leave it out.", "The hull is built from a list of measured and predicted phases of these elements, in the same method. Most of those were relaxed by a learned potential and then loosely by DFT, which in a few left the potential's cell as it was.", "A label such as Ba1 counts that element's sites, in the structure's order.", "The formation energy is relative to bcc Ba, fcc Ca and rhombohedral Sb.", "The gap in r²SCAN+rVV10 is typically 20 to 30% too narrow, by our tests."], "values": {"formation_energy_eV_per_atom": -1.276, "energy_above_hull_meV_per_atom": 14, "cohesive_energy_eV_per_atom": 3.73, "band_gap_eV": 1.6, "gap_is_direct": false, "least_direct_gap_eV": 1.63, "density_g_per_cm3": 4.49, "volume_Å3_per_atom": 41.34, "magnetic_order": "none", "formation_energy_with_spin_orbit_eV_per_atom": -1.278, "band_gap_with_spin_orbit_eV": 1.55, "least_direct_gap_with_spin_orbit_eV": 1.58, "dimensions_of_bonding": 3, "is_polar": false, "nearest_neighbours_Å": {"Ca–Sb": 3.04, "Ba–Sb": 3.48}, "neighbours": {"Ba1": "5 Sb at 3.48 to 3.77 Å, 2 Ca at 3.89 and 4.28 Å and 4 Ba (2 at 4.38, 1 at 4.43 and 1 at 4.44 Å)", "Ba2": "6 Sb at 3.49 to 4.18 Å and 3 Ca (1 at 3.89, 1 at 3.90 and 1 at 4.11 Å)", "Ca": "4 Sb at 3.04 to 3.13 Å, 4 Ba (2 at 3.89, 1 at 3.90 and 1 at 4.11 Å) and 1 Ca at 3.99 Å", "Sb1": "1 Ca at 3.06 Å and 6 Ba at 3.48 to 3.68 Å", "Sb2": "3 Ca (1 at 3.04, 1 at 3.07 and 1 at 3.13 Å) and 5 Ba at 3.49 to 4.18 Å [1 more Ba at 4.89 Å]"}, "lowest_mixture_of_other_formulas": [{"formula": "Ba3Sb2", "space_group": "Pnma", "share_of_atoms": 0.5, "formation_energy_eV_per_atom": -1.299, "structure_is_from": "our own calculations"}, {"formula": "BaCa2Sb2", "space_group": "P-3m1", "share_of_atoms": 0.5, "formation_energy_eV_per_atom": -1.281, "structure_is_by_analogy": true}], "energy_above_that_mixture_meV_per_atom": 14}, "structure": {"cell": {"a": 10.705, "b": 8.904, "c": 8.727, "beta": 96.34}, "sites": [["Ba", "4e", 0.0776, 0.2302, 0.0259], ["Ba", "4e", 0.3302, 0.6836, 0.9704], ["Ca", "4e", 0.3755, 0.0986, 0.8452], ["Sb", "4e", 0.128, 0.5638, 0.2428], ["Sb", "4e", 0.3932, 0.0912, 0.205]], "relaxed_in": "r²SCAN+rVV10", "before_relaxation": {"source": "a calculated one from the Alexandria database", "space_group": "P2_1/c", "cell": {"a": 10.816, "b": 8.999, "c": 8.812, "beta": 96.62}, "sites": [["Ba", "4e", 0.0775, 0.2298, 0.0279], ["Ba", "4e", 0.3302, 0.681, 0.9679], ["Ca", "4e", 0.3759, 0.0974, 0.8457], ["Sb", "4e", 0.1278, 0.5638, 0.2424], ["Sb", "4e", 0.3945, 0.0933, 0.2046]]}}, "notes_on_the_results": {"notes": ["Learned potentials relaxed some other structures of this formula and put them higher, and DFT didn't calculate them. The nearest is in space group P-3m1, and is estimated to lie about 95 meV per atom higher.", "The relaxed crystal is itself among the listed phases, one from Alexandria.", "No moments survive from a start with parallel spins.", "The band gap is indirect, from a point near k = (0.2, 0, 0.04) to a point near k = (0, 0.39, 0). The least direct gap lies at a point near k = (0.1, 0.36, 0.06). Here k is in the reciprocal axes of the conventional cell."]}, "run_times": {"relaxation_and_ground_state": ["The learned potential PET-MAD, first guess at the structure, which DFT may not use (20 atoms): 11 s on 4 vCPUs (Intel Xeon).", "r²SCAN+rVV10 single point (20 atoms, 12 k-points, spin-polarised): 21 s on 16 vCPUs (Intel Xeon).", "r²SCAN+rVV10 single point (20 atoms, 8 k-points): 15 s on 4 vCPUs (AMD EPYC).", "r²SCAN+rVV10 relaxation, 2 runs (20 atoms): 17 s (54 k-points, 2 steps) and 19 s (12 k-points, 6 steps) on 16 vCPUs (AMD EPYC).", "r²SCAN+rVV10 single point with band energies, 3 runs (20 atoms, 12 k-points): from 19 s (bands at 34 k-points) to 30 s (bands at 61 k-points) on 16 vCPUs (AMD EPYC), summing to 78 s.", "r²SCAN+rVV10+SOC single point with band energies (20 atoms, 8 k-points, bands at 16 k-points): 29 s on 16 vCPUs (AMD EPYC).", "Together these used 45 vCPU-minutes."]}}